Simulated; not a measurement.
{"formula": "Hg2ReO5(OH)", "space_group": "Cm", "property": "Bader charges", "method": {"name": "r²SCAN+rVV10, with Bader's analysis of the density", "program": "our DFT code", "known_error": "In our tests on over 100 crystals, our DFT code's and VASP's mean charges of an element differed by 0.01 e in the median, and by about 0.3 e at most, in perchlorates, where our DFT code's match a calculation with all the electrons."}, "notes": ["Sites are numbered by element in the order of the structure's list, and are given only where an element's atoms differ by 0.05 e or more.", "A Bader charge is not an oxidation state: in a salt it's usually smaller, and in an alloy it also counts how the atoms share the space.", "Our own script averages the atoms' charges, and gives any maximum of the density on a bond between two like atoms of a non-metal or metalloid to those atoms.", "The values leave out spin–orbit coupling.", "The remaining notes are on the crystal's structure and ground state.", "The gap in r²SCAN+rVV10 is typically 20 to 30% too narrow, by our tests."], "values": {"mean_charges_e": {"Hg": 1.1, "Re": 2.91, "O": -0.96, "H": 0.64}, "charges_of_unlike_sites_e": {"O1": -1.01, "O2": -1.03, "O3": -0.9, "O4": -0.98, "O5": -0.92}, "mean_basin_volumes_Å3": {"Hg": 21.7, "Re": 10.8, "O": 15.5, "H": 1.4}}, "structure": {"cell": {"a": 8.85, "b": 6.754, "c": 6.546, "beta": 128.2}, "sites": [["Hg", "4b", 0, 0.2476, 0], ["Re", "2a", 0.0641, 0, 0.5476], ["O", "2a", 0.1818, 0, 0.8857], ["O", "2a", 0.5488, 0, 0.8696], ["O", "2a", 0.8225, 0, 0.4024], ["O", "2a", 0.918, 0, 0.0848], ["O", "4b", 0.146, 0.2186, 0.5068], ["H", "2a", 0.6888, 0, 0.9454]], "relaxed_in": "r²SCAN+rVV10", "starting_structure": "a calculated one from the Alexandria database"}, "ground_state": {"method": "r²SCAN+rVV10", "program": "our DFT code", "energy_above_hull_meV_per_atom": 49, "magnetic_order": "none"}, "notes_on_the_results": {"notes": ["The basins leave out 3% of the cell, where the density is under 0.001 electrons per bohr³."]}, "run_times": {"this_property": ["Our DFT code, r²SCAN+rVV10 single point with Bader charges (10 atoms, 252 k-points): 73 s on 4 vCPUs (Intel Xeon)."]}}